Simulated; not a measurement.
{"formula": "ThGeTe", "space_group": "I4/mmm", "property": "Seebeck coefficient against doping and temperature", "of": {"carriers": "holes"}, "method": {"name": "Boltzmann equation at a constant relaxation time, on HSE06's bands with spin–orbit coupling, as our own script fitted them to its levels and r²SCAN's", "program": "The DFT code and BoltzTraP2 26.3.1", "known_error": "In our tests on five undoped semimetals at 300 K, it had the wrong sign in two, and missed the measured coefficients by 8 to 79 μV/K, while it gave another, Fe₂VAl, a false gap of about 1 eV. In later tests with the DFT code on ScAs and WSi₂, whose bands overlap by over 1 eV, it had the right signs, and missed their small coefficients by up to 7 μV/K. Our only test on a doped crystal whose bands overlap by over 0.1 eV in r²SCAN was Cu₃SbSe₄, which is really a semiconductor, and there it missed measured coefficients by up to 370 μV/K."}, "notes": ["BoltzTraP2 interpolated the bands from 668 k-points that symmetry leaves distinct, and misses further points near the edges by about 10 meV.", "Each mass is that of one parabolic band with as many holes and the same conductivity or Seebeck coefficient. Those are of the holes alone, and count the undoped crystal's own among them.", "The values without an axis are for grains of all orientations side by side.", "While one sign of carrier conducts, the coefficient depends on how the relaxation time changes with energy, and not on its length. The second set of values has scattering in proportion to the density of states, which in doped crystals missed measurements by more, nearly always falling short, and sometimes had the wrong sign. Among undoped semimetals it had the measured sign in CoSi, NbP, NbAs, TaAs and ScAs, but on r²SCAN's bands not in Fe₂VAl.", "Doping only moves the Fermi level in the static crystal's bands, which is crude at 10²¹ per cm³. Phonon drag and polarons are left out, and whether the crystal can be so doped or so heated isn't calculated.", "The remaining notes are on the crystal's structure and ground state.", "A real form can lie above another if it is made at high pressure or temperature. DFT can also misrank two forms, as r²SCAN puts rutile above anatase, and hcp Co above bcc."], "caution": "Some of these results are doubtful; see the notes after them.", "structure": {"cell": {"a": 4.217, "c": 18.27}, "sites": [["Th", "4e", 0, 0, 0.1227], ["Ge", "4c", 0, 0.5, 0], ["Te", "4e", 0, 0, 0.3111]], "relaxed_in": "r²SCAN+rVV10", "starting_structure": "a calculated one from the Materials Project"}, "values": {"net_doping_per_cm3": [1e+18, 1e+19, 1e+20, 1e+21], "seebeck_coefficient_microvolt_per_K": {"300 K": [-9, -7, 14, 31], "600 K": [-10, -8, 6, 52], "900 K": [-5, -4, 5, 52]}, "seebeck_coefficient_with_scattering_by_density_of_states_microvolt_per_K": {"300 K": [9, 11, 33, 11], "600 K": [11, 12, 23, 30], "900 K": [9, 10, 16, 35]}, "seebeck_coefficient_by_axis_microvolt_per_K": {"a": {"300 K": [-14, -12, 12, 32], "600 K": [-15, -14, 2, 53], "900 K": [-11, -10, 0, 52]}, "c": {"300 K": [24, 24, 25, 21], "600 K": [44, 44, 45, 40], "900 K": [61, 61, 61, 53]}}, "conductivity_over_relaxation_time_1e18_per_ohm_m_s": {"300 K": [110, 110, 110, 280], "600 K": [160, 160, 160, 270], "900 K": [200, 200, 200, 270]}, "conductivity_over_relaxation_time_by_axis_1e18_per_ohm_m_s": {"a": {"300 K": [140, 140, 140, 380], "600 K": [210, 210, 210, 370], "900 K": [280, 280, 280, 370]}, "c": {"300 K": [42, 42, 44, 76], "600 K": [45, 45, 47, 75], "900 K": [48, 48, 50, 75]}}, "undoped_seebeck_coefficient_microvolt_per_K": {"300 K": -9, "600 K": -10, "900 K": -5}, "undoped_seebeck_coefficient_with_scattering_by_density_of_states_microvolt_per_K": {"300 K": 8, "600 K": 11, "900 K": 9}, "undoped_seebeck_coefficient_by_axis_microvolt_per_K": {"a": {"300 K": -14, "600 K": -16, "900 K": -11}, "c": {"300 K": 24, "600 K": 44, "900 K": 61}}, "undoped_conductivity_over_relaxation_time_1e18_per_ohm_m_s": {"300 K": 110, "600 K": 160, "900 K": 200}, "undoped_conductivity_over_relaxation_time_by_axis_1e18_per_ohm_m_s": {"a": {"300 K": 140, "600 K": 210, "900 K": 280}, "c": {"300 K": 42, "600 K": 44, "900 K": 48}}, "undoped_carriers_of_each_sign_per_cm3": {"300 K": 2.4e+20, "600 K": 3.2e+20, "900 K": 4.2e+20}, "fermi_level_below_the_valence_band_top_eV": {"300 K": [0.26, 0.26, 0.28, 0.44], "600 K": [0.27, 0.27, 0.28, 0.43], "900 K": [0.27, 0.27, 0.29, 0.43]}, "conductivity_mass_in_electron_masses": {"300 K": [0.13, 0.13, 0.12, 0.1], "600 K": [0.12, 0.12, 0.11, 0.11], "900 K": [0.12, 0.12, 0.12, 0.12]}, "seebeck_mass_in_electron_masses": {"300 K": [1.9, 1.9, 1.8, 1.1], "600 K": [1.5, 1.5, 1.4, 1.1], "900 K": [1.2, 1.2, 1.2, 0.99]}, "highest_power_factor_over_relaxation_time_1e10_W_per_m_K2_s": {"300 K": 38, "600 K": 73, "900 K": 75}, "doping_at_that_power_factor_per_cm3": {"300 K": 5e+20, "600 K": 9e+20, "900 K": 1e+21}, "seebeck_coefficient_at_that_power_factor_microvolt_per_K": {"300 K": 47, "600 K": 54, "900 K": 52}, "overlap_of_these_bands_eV": 0.52}, "ground_state": {"method": "r²SCAN+rVV10", "program": "dft", "energy_above_hull_meV_per_atom": 9, "magnetic_order": "none"}, "notes_on_the_results": {"notes": ["The bands are r²SCAN's, corrected by a fit to HSE06's own levels at 92 k-points. Near the edges the fit misses a point that is left out of it by about 29 meV, on average.", "The bands have an overlap of 0.52 eV, against an overlap of 0.57 eV in r²SCAN with spin–orbit coupling. A narrow gap or an overlap can change much with the method, and these results with it. HSE06 was made self-consistent on a thin k-mesh, which can widen a narrow gap by about 0.05 eV. HSE06 places f bands only roughly, so these results would be unreliable if the narrow f bands of Th lay near a band edge, which this calculation doesn't tell.", "Within 0.3 eV of their top, the valence bands have maxima at a point near k = (0.05, 0.01, 0) (one valley) and at a point near k = (0.21, 0.21, 0.08) (4 valleys, 0.22 eV lower). Here k is in the reciprocal axes of the conventional cell. Valleys with a barrier of under 15 meV between them count as one.", "If the real crystal has a gap, even HSE06 may leave it too narrow or closed, since the structure was relaxed without one, which can move the bonds that set it.", "The undoped crystal's own electrons and holes change the coefficient by 10 μV/K or more up to 10²⁰ per cm³ at 300 K, up to 10²¹ at 600 K and up to 10²¹ at 900 K, and the second set's often at heavier doping and lower temperature too. Those values, of which some even have their sign reversed, hang on the overlap, and on giving electrons and holes the same relaxation time.", "The undoped values hang on the overlap, and the coefficient above all on the assumption that electrons and holes have the same relaxation time. At 300, 600 and 900 K the two sets disagree even in its sign, so the bands alone don't settle it.", "The highest power factor is sought among the dopings of 10¹⁷ to 10²¹ per cm³ that give the coefficient the carriers' own sign, and leave the Fermi level within 0.5 eV of the overlap. At 900 K it is still rising at one of those limits. At 300, 600 and 900 K its coefficient is under 100 μV/K in size, so the carriers' own conduction of heat would leave a poor thermoelectric.", "The remaining notes are on the crystal's structure and ground state.", "The crystal lies 9 meV per atom above another structure of this formula, one from our own calculations in space group Imm2."]}, "run_times": {"this_property": ["r²SCAN single point, 2 runs (6 atoms): 7 s (64 k-points) and 23 s (576 k-points) on 4 vCPUs (Intel Xeon).", "r²SCAN single point with band energies, 3 runs (6 atoms, 400 k-points): from 17 s (bands at 10 k-points) to 33 s (bands at 157 k-points) on 4 vCPUs (Intel Xeon), summing to 68 s.", "r²SCAN single point with band energies (6 atoms, 400 k-points, bands at 388 k-points): 12 s on 16 vCPUs (AMD EPYC).", "r²SCAN+SOC single point with band energies, 9 runs (6 atoms, 400 k-points): from 11 s (bands at 6 k-points) to 75 s (bands at 135 k-points) on 16 vCPUs, summing to 3.8 min.", "Gaussian-process model of a hybrid's correction to the bands, 5 runs: 2 to 3 s each on 4 vCPUs (Intel Xeon), summing to 11 s.", "HSE06+SOC single point with band energies, 4 runs (6 atoms, 25 k-points, light settings): from 46 s to 2.4 min (both of those: bands at 20 k-points) on 16 vCPUs, summing to 5.2 min.", "BoltzTraP2, band interpolation and Boltzmann transport (6 atoms, 6 bands, 668 irreducible k-points): 15 s on 4 vCPUs (Intel Xeon).", "BoltzTraP2, band interpolation and search for valleys (6 atoms, 6 bands, 668 irreducible k-points): 14 s on 4 vCPUs (Intel Xeon).", "Together these used 2.6 vCPU-hours."]}}